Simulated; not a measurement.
{"formula": "Zr6RhN", "space_group": "P-1", "property": "electric field gradients and quadrupole couplings", "method": {"name": "r²SCAN", "program": "dft", "known_error": "In our tests on 74 crystals, 83 quadrupole couplings of various elements lay typically 10% from the measured ones, and within 25% four times in five, though small ones can be far off."}, "notes": ["The gradients are for atoms at rest. Vzz is the tensor's principal value of largest size. A coupling is the size of eQVzz/h, for the isotope's tabulated quadrupole moment Q (Stone, IAEA, INDC(NDS)-0833, 2021). A site's number counts its element's sites in the structure's order."], "caution": "Some of these results are doubtful; see the notes after them.", "values": {"sites": {"Zr1": {"Vzz_1e21_V_per_m2": -13.3, "asymmetry": 0.61, "isotope": "91Zr", "quadrupole_coupling_size_MHz": 56.6, "highest_NQR_line_MHz": 16.0}, "Zr2": {"Vzz_1e21_V_per_m2": -10.6, "asymmetry": 0.55, "isotope": "91Zr", "quadrupole_coupling_size_MHz": 45.3, "highest_NQR_line_MHz": 12.9}, "Zr3": {"Vzz_1e21_V_per_m2": 3.1, "asymmetry": 0.46, "isotope": "91Zr", "quadrupole_coupling_size_MHz": 13.2, "highest_NQR_line_MHz": 3.81}, "Rh": {"Vzz_1e21_V_per_m2": 13.1, "asymmetry": 0.24}, "N": {"Vzz_1e21_V_per_m2": 1.31, "asymmetry": 0.73, "Vzz_axis": "towards a neighbouring Zr", "isotope": "14N", "quadrupole_coupling_size_MHz": 0.649, "highest_NQR_line_MHz": 0.605}}}, "structure": {"cell": {"a": 5.098, "b": 5.726, "c": 5.866, "alpha": 97.5, "beta": 113.49, "gamma": 90.83}, "sites": [["Zr", "2i", 0.1066, 0.6351, 0.2402], ["Zr", "2i", 0.2616, 0.1773, 0.5168], ["Zr", "2i", 0.4359, 0.7095, 0.84], ["Rh", "1a", 0, 0, 0], ["N", "1h", 0.5, 0.5, 0.5]], "relaxed_in": "r²SCAN", "starting_structure": "a calculated one from the Alexandria database"}, "ground_state": {"method": "r²SCAN", "program": "dft", "energy_above_hull_meV_per_atom": 70, "magnetic_order": "none"}, "notes_on_the_results": {"notes": ["By Löwdin's projections, N's p orbital along the axis of Vzz holds 1.38 electrons, and the two across it 1.41 each on average. These counts move charge from anions to cations, so they compare only between sites with like neighbours, and to about 0.03 electron. In our tests an imbalance of under 0.2 electron followed the gradient poorly.", "At Zr1, Zr2, Zr3 and Rh, a coarser mesh of k-points may change the gradient by up to a quarter, or by 0.04 × 10²¹ V/m² where it is small."]}, "run_times": {"this_property": ["r²SCAN single point with electric field gradients, 2 runs (8 atoms): 25 s (1,320 k-points) and 52 s (2,688 k-points) on 16 vCPUs (AMD EPYC).", "r²SCAN single point (8 atoms, 640 k-points): 22 s on 16 vCPUs (AMD EPYC).", "Together these used 26 vCPU-minutes."]}}